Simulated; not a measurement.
{"series": "A molecule breaks one of a surface atom's bonds (the etchant: HCl; the proton's relay: none; the surface: Ge(100)-(2×1), with one H on each dimer atom; the site: 1; the atom's end groups: Cl; the atom's bonds to the solid: 3; the kind of bond: one to the solid)", "what_changes": "the bond", "about": "These values are gathered from the members' own records, and the series may have further members that aren't given here. A pair of members is compared in the methods that have both. The methods disagree on it if two put it in opposite orders, each by more than any stated margin, and it's otherwise too close to tell if one is within that margin. Signs are counted likewise. A percentage is null where the mean size is within the margin. Agreement between methods doesn't show that they're right.", "quantities": [{"quantity": "the barrier from the lowest earlier minimum on the surface to the saddle, in eV", "methods_and_checks": ["Plane-wave PAW DFT on slabs in VASP 6.6.1, with no zero-point terms. A learned potential proposed the structures, r²SCAN+rVV10 converged them, and any other method is a single point on those. Where 17 saddles from the same search were set against experiments, mostly for small molecules on silicon and metals, r²SCAN+rVV10's energy from the gas was off by 0.38 eV on average (70% of their mean size), and too low in 16. Against seven measured activation energies of eliminations from silanes, halodisilanes and germanes in the gas, r²SCAN+rVV10 with zero-point terms was off by 0.18 eV on average (8%), and missed our mark on the changes between like reactions (0.28 eV off, or about 100% of their mean size). On those molecules ωB97M-V (7%) and CCSD(T) (5%) met our marks. The highest step of one atom's removal didn't predict the measured activation energies of eight whole etches of Si and SiO₂, and missed our mark. Three of those, all by halogens or their atoms, had a stage for which no path to a stable product was found, and the other five were off by 0.8 eV on average (about 80%). These checks, and any counts of repeated searches, are from calculations in our DFT code, another code. The quickest 26 of 28 steps that were searched afresh in both codes had the same sort of outcome, though in one a search found only a part of the path. Their r²SCAN+rVV10 barriers and other energies differed by a mean 0.018 eV (under 2%), and by at most 0.05 eV but for two reaction energies (0.13 and 0.28 eV), whose searches probably found different products. The other 2 weren't compared. RPBE has no dispersion term, so can put a state that dispersion binds, as it does a large adsorbed molecule, far too high. The methods' agreement is therefore also counted without it. A value “on a cluster” is a hybrid's on the slab, corrected to the named method on a cluster that is cut from it, and so isn't independent of that hybrid's."], "members": [{"member": "to *Ge (a back bond)", "r²SCAN+rVV10": 1.53, "HSE06-D3(BJ)": 1.65, "rev-vdW-DF2": 1.42, "RPBE": 1.72, "ωB97M-V on a cluster": 1.75}, {"member": "to *GeH (a dimer bond)", "r²SCAN+rVV10": 1.5, "HSE06-D3(BJ)": 1.63, "rev-vdW-DF2": 1.38, "RPBE": 1.68, "ωB97M-V on a cluster": 1.76}], "agreement": {"margin": 0.03, "all methods but RPBE and ωB97M-V on a cluster": {"on_each_member's_sign": {"agree": 2, "disagree": 0}, "on_each_pair's_order": {"agree": 0, "disagree": 0, "too_close_to_tell": 1}}, "all methods": {"on_each_member's_sign": {"agree": 2, "disagree": 0}, "on_each_pair's_order": {"agree": 0, "disagree": 0, "too_close_to_tell": 1}}, "HSE06-D3(BJ) against r²SCAN+rVV10": {"on_each_member's_sign": {"agree": 2, "disagree": 0}, "on_each_pair's_order": {"agree": 0, "disagree": 0, "too_close_to_tell": 1}, "mean_difference": 0.125, "mean_absolute_difference_as_percent_of_the_mean_size": 8.3, "mean_absolute_difference_in_changes_between_members_as_percent_of_their_mean_size": 33.3}, "rev-vdW-DF2 against r²SCAN+rVV10": {"on_each_member's_sign": {"agree": 2, "disagree": 0}, "on_each_pair's_order": {"agree": 0, "disagree": 0, "too_close_to_tell": 1}, "mean_difference": -0.115, "mean_absolute_difference_as_percent_of_the_mean_size": 7.6, "mean_absolute_difference_in_changes_between_members_as_percent_of_their_mean_size": 33.3}, "RPBE against r²SCAN+rVV10": {"on_each_member's_sign": {"agree": 2, "disagree": 0}, "on_each_pair's_order": {"agree": 0, "disagree": 0, "too_close_to_tell": 1}, "mean_difference": 0.185, "mean_absolute_difference_as_percent_of_the_mean_size": 12.2, "mean_absolute_difference_in_changes_between_members_as_percent_of_their_mean_size": 33.3}, "ωB97M-V on a cluster against r²SCAN+rVV10": {"on_each_member's_sign": {"agree": 2, "disagree": 0}, "on_each_pair's_order": {"agree": 0, "disagree": 0, "too_close_to_tell": 1}, "mean_difference": 0.24, "mean_absolute_difference_as_percent_of_the_mean_size": 15.8, "mean_absolute_difference_in_changes_between_members_as_percent_of_their_mean_size": 133.3}}}, {"quantity": "the largest rise on the whole way from the reactants to the products, any desorption included, in eV", "methods_and_checks": ["Plane-wave PAW DFT on slabs in VASP 6.6.1, with no zero-point terms. A learned potential proposed the structures, r²SCAN+rVV10 converged them, and any other method is a single point on those. Where 17 saddles from the same search were set against experiments, mostly for small molecules on silicon and metals, r²SCAN+rVV10's energy from the gas was off by 0.38 eV on average (70% of their mean size), and too low in 16. Against seven measured activation energies of eliminations from silanes, halodisilanes and germanes in the gas, r²SCAN+rVV10 with zero-point terms was off by 0.18 eV on average (8%), and missed our mark on the changes between like reactions (0.28 eV off, or about 100% of their mean size). On those molecules ωB97M-V (7%) and CCSD(T) (5%) met our marks. The highest step of one atom's removal didn't predict the measured activation energies of eight whole etches of Si and SiO₂, and missed our mark. Three of those, all by halogens or their atoms, had a stage for which no path to a stable product was found, and the other five were off by 0.8 eV on average (about 80%). These checks, and any counts of repeated searches, are from calculations in our DFT code, another code. The quickest 26 of 28 steps that were searched afresh in both codes had the same sort of outcome, though in one a search found only a part of the path. Their r²SCAN+rVV10 barriers and other energies differed by a mean 0.018 eV (under 2%), and by at most 0.05 eV but for two reaction energies (0.13 and 0.28 eV), whose searches probably found different products. The other 2 weren't compared. RPBE has no dispersion term, so can put a state that dispersion binds, as it does a large adsorbed molecule, far too high. The methods' agreement is therefore also counted without it. A value “on a cluster” is a hybrid's on the slab, corrected to the named method on a cluster that is cut from it, and so isn't independent of that hybrid's."], "members": [{"member": "to *Ge (a back bond)", "r²SCAN+rVV10": 1.53, "HSE06-D3(BJ)": 1.65, "rev-vdW-DF2": 1.42, "RPBE": 1.84, "ωB97M-V on a cluster": 1.75}, {"member": "to *GeH (a dimer bond)", "r²SCAN+rVV10": 1.5, "HSE06-D3(BJ)": 1.63, "rev-vdW-DF2": 1.38, "RPBE": 1.68, "ωB97M-V on a cluster": 1.76}], "agreement": {"margin": 0.03, "all methods but RPBE and ωB97M-V on a cluster": {"on_each_member's_sign": {"agree": 2, "disagree": 0}, "on_each_pair's_order": {"agree": 0, "disagree": 0, "too_close_to_tell": 1}}, "all methods": {"on_each_member's_sign": {"agree": 2, "disagree": 0}, "on_each_pair's_order": {"agree": 0, "disagree": 0, "too_close_to_tell": 1}}, "HSE06-D3(BJ) against r²SCAN+rVV10": {"on_each_member's_sign": {"agree": 2, "disagree": 0}, "on_each_pair's_order": {"agree": 0, "disagree": 0, "too_close_to_tell": 1}, "mean_difference": 0.125, "mean_absolute_difference_as_percent_of_the_mean_size": 8.3, "mean_absolute_difference_in_changes_between_members_as_percent_of_their_mean_size": 33.3}, "rev-vdW-DF2 against r²SCAN+rVV10": {"on_each_member's_sign": {"agree": 2, "disagree": 0}, "on_each_pair's_order": {"agree": 0, "disagree": 0, "too_close_to_tell": 1}, "mean_difference": -0.115, "mean_absolute_difference_as_percent_of_the_mean_size": 7.6, "mean_absolute_difference_in_changes_between_members_as_percent_of_their_mean_size": 33.3}, "RPBE against r²SCAN+rVV10": {"on_each_member's_sign": {"agree": 2, "disagree": 0}, "on_each_pair's_order": {"agree": 0, "disagree": 0, "too_close_to_tell": 1}, "mean_difference": 0.245, "mean_absolute_difference_as_percent_of_the_mean_size": 16.2, "mean_absolute_difference_in_changes_between_members_as_percent_of_their_mean_size": 433.3}, "ωB97M-V on a cluster against r²SCAN+rVV10": {"on_each_member's_sign": {"agree": 2, "disagree": 0}, "on_each_pair's_order": {"agree": 0, "disagree": 0, "too_close_to_tell": 1}, "mean_difference": 0.24, "mean_absolute_difference_as_percent_of_the_mean_size": 15.8, "mean_absolute_difference_in_changes_between_members_as_percent_of_their_mean_size": 133.3}}}, {"quantity": "the saddle's energy from the gas, in eV", "methods_and_checks": ["Plane-wave PAW DFT on slabs in VASP 6.6.1, with no zero-point terms. A learned potential proposed the structures, r²SCAN+rVV10 converged them, and any other method is a single point on those. Where 17 saddles from the same search were set against experiments, mostly for small molecules on silicon and metals, r²SCAN+rVV10's energy from the gas was off by 0.38 eV on average (70% of their mean size), and too low in 16. Against seven measured activation energies of eliminations from silanes, halodisilanes and germanes in the gas, r²SCAN+rVV10 with zero-point terms was off by 0.18 eV on average (8%), and missed our mark on the changes between like reactions (0.28 eV off, or about 100% of their mean size). On those molecules ωB97M-V (7%) and CCSD(T) (5%) met our marks. The highest step of one atom's removal didn't predict the measured activation energies of eight whole etches of Si and SiO₂, and missed our mark. Three of those, all by halogens or their atoms, had a stage for which no path to a stable product was found, and the other five were off by 0.8 eV on average (about 80%). These checks, and any counts of repeated searches, are from calculations in our DFT code, another code. The quickest 26 of 28 steps that were searched afresh in both codes had the same sort of outcome, though in one a search found only a part of the path. Their r²SCAN+rVV10 barriers and other energies differed by a mean 0.018 eV (under 2%), and by at most 0.05 eV but for two reaction energies (0.13 and 0.28 eV), whose searches probably found different products. The other 2 weren't compared. RPBE has no dispersion term, so can put a state that dispersion binds, as it does a large adsorbed molecule, far too high. The methods' agreement is therefore also counted without it. A value “on a cluster” is a hybrid's on the slab, corrected to the named method on a cluster that is cut from it, and so isn't independent of that hybrid's."], "members": [{"member": "to *Ge (a back bond)", "r²SCAN+rVV10": 1.22, "HSE06-D3(BJ)": 1.32, "rev-vdW-DF2": 1.11, "RPBE": 1.84, "ωB97M-V on a cluster": 1.47}, {"member": "to *GeH (a dimer bond)", "r²SCAN+rVV10": 1.22, "HSE06-D3(BJ)": 1.34, "rev-vdW-DF2": 1.09, "RPBE": 1.68, "ωB97M-V on a cluster": 1.52}], "agreement": {"margin": 0.03, "all methods but RPBE and ωB97M-V on a cluster": {"on_each_member's_sign": {"agree": 2, "disagree": 0}, "on_each_pair's_order": {"agree": 0, "disagree": 0, "too_close_to_tell": 1}}, "all methods": {"on_each_member's_sign": {"agree": 2, "disagree": 0}, "on_each_pair's_order": {"agree": 0, "disagree": 1}}, "HSE06-D3(BJ) against r²SCAN+rVV10": {"on_each_member's_sign": {"agree": 2, "disagree": 0}, "on_each_pair's_order": {"agree": 0, "disagree": 0, "too_close_to_tell": 1}, "mean_difference": 0.11, "mean_absolute_difference_as_percent_of_the_mean_size": 9.0, "mean_absolute_difference_in_changes_between_members_as_percent_of_their_mean_size": null}, "rev-vdW-DF2 against r²SCAN+rVV10": {"on_each_member's_sign": {"agree": 2, "disagree": 0}, "on_each_pair's_order": {"agree": 0, "disagree": 0, "too_close_to_tell": 1}, "mean_difference": -0.12, "mean_absolute_difference_as_percent_of_the_mean_size": 9.8, "mean_absolute_difference_in_changes_between_members_as_percent_of_their_mean_size": null}, "RPBE against r²SCAN+rVV10": {"on_each_member's_sign": {"agree": 2, "disagree": 0}, "on_each_pair's_order": {"agree": 0, "disagree": 0, "too_close_to_tell": 1}, "mean_difference": 0.54, "mean_absolute_difference_as_percent_of_the_mean_size": 44.3, "mean_absolute_difference_in_changes_between_members_as_percent_of_their_mean_size": null}, "ωB97M-V on a cluster against r²SCAN+rVV10": {"on_each_member's_sign": {"agree": 2, "disagree": 0}, "on_each_pair's_order": {"agree": 0, "disagree": 0, "too_close_to_tell": 1}, "mean_difference": 0.275, "mean_absolute_difference_as_percent_of_the_mean_size": 22.5, "mean_absolute_difference_in_changes_between_members_as_percent_of_their_mean_size": null}}}, {"quantity": "the adsorption energy, in eV", "methods_and_checks": ["Plane-wave PAW DFT on slabs in VASP 6.6.1, with no zero-point terms. A learned potential proposed the structures, r²SCAN+rVV10 converged them, and any other method is a single point on those. Where 17 saddles from the same search were set against experiments, mostly for small molecules on silicon and metals, r²SCAN+rVV10's energy from the gas was off by 0.38 eV on average (70% of their mean size), and too low in 16. Against seven measured activation energies of eliminations from silanes, halodisilanes and germanes in the gas, r²SCAN+rVV10 with zero-point terms was off by 0.18 eV on average (8%), and missed our mark on the changes between like reactions (0.28 eV off, or about 100% of their mean size). On those molecules ωB97M-V (7%) and CCSD(T) (5%) met our marks. The highest step of one atom's removal didn't predict the measured activation energies of eight whole etches of Si and SiO₂, and missed our mark. Three of those, all by halogens or their atoms, had a stage for which no path to a stable product was found, and the other five were off by 0.8 eV on average (about 80%). These checks, and any counts of repeated searches, are from calculations in our DFT code, another code. The quickest 26 of 28 steps that were searched afresh in both codes had the same sort of outcome, though in one a search found only a part of the path. Their r²SCAN+rVV10 barriers and other energies differed by a mean 0.018 eV (under 2%), and by at most 0.05 eV but for two reaction energies (0.13 and 0.28 eV), whose searches probably found different products. The other 2 weren't compared. RPBE has no dispersion term, so can put a state that dispersion binds, as it does a large adsorbed molecule, far too high. The methods' agreement is therefore also counted without it. A value “on a cluster” is a hybrid's on the slab, corrected to the named method on a cluster that is cut from it, and so isn't independent of that hybrid's."], "members": [{"member": "to *Ge (a back bond)", "r²SCAN+rVV10": -0.31, "HSE06-D3(BJ)": -0.33, "rev-vdW-DF2": -0.31, "RPBE": 0.12, "ωB97M-V on a cluster": -0.28}, {"member": "to *GeH (a dimer bond)", "r²SCAN+rVV10": -0.27, "HSE06-D3(BJ)": -0.29, "rev-vdW-DF2": -0.28, "RPBE": 0.0, "ωB97M-V on a cluster": -0.24}], "agreement": {"margin": 0.03, "all methods but RPBE and ωB97M-V on a cluster": {"on_each_member's_sign": {"agree": 2, "disagree": 0}, "on_each_pair's_order": {"agree": 0, "disagree": 0, "too_close_to_tell": 1}}, "all methods": {"on_each_member's_sign": {"agree": 0, "disagree": 1, "too_close_to_tell": 1}, "on_each_pair's_order": {"agree": 0, "disagree": 1}}, "HSE06-D3(BJ) against r²SCAN+rVV10": {"on_each_member's_sign": {"agree": 2, "disagree": 0}, "on_each_pair's_order": {"agree": 1, "disagree": 0}, "mean_difference": -0.02, "mean_absolute_difference_as_percent_of_the_mean_size": 6.9, "mean_absolute_difference_in_changes_between_members_as_percent_of_their_mean_size": 0.0}, "rev-vdW-DF2 against r²SCAN+rVV10": {"on_each_member's_sign": {"agree": 2, "disagree": 0}, "on_each_pair's_order": {"agree": 0, "disagree": 0, "too_close_to_tell": 1}, "mean_difference": -0.005, "mean_absolute_difference_as_percent_of_the_mean_size": 1.7, "mean_absolute_difference_in_changes_between_members_as_percent_of_their_mean_size": 25.0}, "RPBE against r²SCAN+rVV10": {"on_each_member's_sign": {"agree": 0, "disagree": 1, "too_close_to_tell": 1}, "on_each_pair's_order": {"agree": 0, "disagree": 1}, "mean_difference": 0.35, "mean_absolute_difference_as_percent_of_the_mean_size": 120.7, "mean_absolute_difference_in_changes_between_members_as_percent_of_their_mean_size": 400.0}, "ωB97M-V on a cluster against r²SCAN+rVV10": {"on_each_member's_sign": {"agree": 2, "disagree": 0}, "on_each_pair's_order": {"agree": 1, "disagree": 0}, "mean_difference": 0.03, "mean_absolute_difference_as_percent_of_the_mean_size": 10.3, "mean_absolute_difference_in_changes_between_members_as_percent_of_their_mean_size": 0.0}}}, {"quantity": "the reaction energy, in eV", "methods_and_checks": ["Plane-wave PAW DFT on slabs in VASP 6.6.1, with no zero-point terms. A learned potential proposed the structures, r²SCAN+rVV10 converged them, and any other method is a single point on those. Where 17 saddles from the same search were set against experiments, mostly for small molecules on silicon and metals, r²SCAN+rVV10's energy from the gas was off by 0.38 eV on average (70% of their mean size), and too low in 16. Against seven measured activation energies of eliminations from silanes, halodisilanes and germanes in the gas, r²SCAN+rVV10 with zero-point terms was off by 0.18 eV on average (8%), and missed our mark on the changes between like reactions (0.28 eV off, or about 100% of their mean size). On those molecules ωB97M-V (7%) and CCSD(T) (5%) met our marks. The highest step of one atom's removal didn't predict the measured activation energies of eight whole etches of Si and SiO₂, and missed our mark. Three of those, all by halogens or their atoms, had a stage for which no path to a stable product was found, and the other five were off by 0.8 eV on average (about 80%). These checks, and any counts of repeated searches, are from calculations in our DFT code, another code. The quickest 26 of 28 steps that were searched afresh in both codes had the same sort of outcome, though in one a search found only a part of the path. Their r²SCAN+rVV10 barriers and other energies differed by a mean 0.018 eV (under 2%), and by at most 0.05 eV but for two reaction energies (0.13 and 0.28 eV), whose searches probably found different products. The other 2 weren't compared. RPBE has no dispersion term, so can put a state that dispersion binds, as it does a large adsorbed molecule, far too high. The methods' agreement is therefore also counted without it. A value “on a cluster” is a hybrid's on the slab, corrected to the named method on a cluster that is cut from it, and so isn't independent of that hybrid's."], "members": [{"member": "to *Ge (a back bond)", "r²SCAN+rVV10": 0.13, "HSE06-D3(BJ)": 0.2, "rev-vdW-DF2": 0.13, "RPBE": 0.62, "ωB97M-V on a cluster": 0.17}, {"member": "to *GeH (a dimer bond)", "note": "It's to the lowest product found. The path's own is -0.11 eV in r²SCAN+rVV10.", "r²SCAN+rVV10": -0.48, "HSE06-D3(BJ)": -0.48, "rev-vdW-DF2": -0.42, "RPBE": 0.26}], "agreement": {"margin": 0.03, "all methods but RPBE and ωB97M-V on a cluster": {"on_each_member's_sign": {"agree": 2, "disagree": 0}, "on_each_pair's_order": {"agree": 1, "disagree": 0}}, "all methods": {"on_each_member's_sign": {"agree": 1, "disagree": 1}, "on_each_pair's_order": {"agree": 1, "disagree": 0}}, "HSE06-D3(BJ) against r²SCAN+rVV10": {"on_each_member's_sign": {"agree": 2, "disagree": 0}, "on_each_pair's_order": {"agree": 1, "disagree": 0}, "mean_difference": 0.035, "mean_absolute_difference_as_percent_of_the_mean_size": 11.5, "mean_absolute_difference_in_changes_between_members_as_percent_of_their_mean_size": 11.5}, "rev-vdW-DF2 against r²SCAN+rVV10": {"on_each_member's_sign": {"agree": 2, "disagree": 0}, "on_each_pair's_order": {"agree": 1, "disagree": 0}, "mean_difference": 0.03, "mean_absolute_difference_as_percent_of_the_mean_size": 9.8, "mean_absolute_difference_in_changes_between_members_as_percent_of_their_mean_size": 9.8}, "RPBE against r²SCAN+rVV10": {"on_each_member's_sign": {"agree": 1, "disagree": 1}, "on_each_pair's_order": {"agree": 1, "disagree": 0}, "mean_difference": 0.615, "mean_absolute_difference_as_percent_of_the_mean_size": 201.6, "mean_absolute_difference_in_changes_between_members_as_percent_of_their_mean_size": 41.0}}}]}